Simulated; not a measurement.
{"formula": "TiSi2O6", "space_group": "C2/c", "property": "elastic stiffness", "method": {"name": "r²SCAN, from the stresses under strains of about 1% with the atoms relaxed, at 0 K", "program": "dft", "known_error": "In our tests of r²SCAN on semiconductors and insulators without moments, the bulk modulus was typically 6% from the measured one (167 crystals), and the shear modulus 4%, mostly too high (57)."}, "notes": ["The constants are the independent ones, in Voigt's notation, with x along a and y in the plane of a and b.", "The first three moduli are a polycrystal's, as Hill's means of Reuss's and Voigt's bounds, and they give the sound speeds and the Debye temperature. The hydrostatic bulk modulus is a single crystal's, in the limit of zero pressure. The minimum conductivity is Cahill's estimate of what vibrations alone would carry in the same solid fully disordered, at high temperature, and isn't the crystal's.", "An elastically stable crystal can still have unstable vibrations.", "The remaining notes are on the crystal's structure and ground state.", "In a wide-gap oxide of Ti, V, Nb, Ta, Mo or W, the gap in r²SCAN is typically 0 to 15% below the measured edge of absorption, by our tests."], "values": {"bulk_modulus_GPa": 114, "shear_modulus_GPa": 71.5, "young_modulus_GPa": 178, "poisson_ratio": 0.24, "elastically_stable": true, "elastic_constants_GPa": {"C11": 199, "C12": 70.8, "C13": 54.5, "C22": 202, "C23": 74.8, "C33": 229, "C44": 66.2, "C55": 71.5, "C66": 82.0, "C15": 16.1, "C25": -4.3, "C35": -16.4, "C46": -5.0}, "density_g_per_cm3": 3.17, "hydrostatic_bulk_modulus_GPa": 114, "bulk_modulus_bounds_GPa": [114, 115], "shear_modulus_bounds_GPa": [70.4, 72.7], "universal_anisotropy_index": 0.17, "bulk_over_shear_modulus": 1.6, "young_moduli_along_x_y_z_GPa": [165, 162, 192], "linear_compressibilities_along_x_y_z_per_TPa": [3.28, 2.81, 2.67], "longitudinal_sound_speed_km_per_s": 8.13, "transverse_sound_speed_km_per_s": 4.75, "mean_sound_speed_km_per_s": 5.27, "debye_temperature_K": 692, "minimum_lattice_thermal_conductivity_W_per_m_K": 1.9}, "structure": {"cell": {"a": 9.615, "b": 8.729, "c": 5.312, "beta": 109.93}, "sites": [["Ti", "4e", 0, 0.1083, 0.25], ["Si", "8f", 0.2017, 0.4164, 0.2499], ["O", "8f", 0.1166, 0.0697, 0.6332], ["O", "8f", 0.1397, 0.2422, 0.2226], ["O", "8f", 0.1419, 0.4931, 0.9574]], "relaxed_in": "r²SCAN", "starting_structure": "a calculated one from the Materials Project"}, "ground_state": {"method": "r²SCAN", "program": "dft", "energy_above_hull_meV_per_atom": 24, "magnetic_order": "none"}, "run_times": {"this_property": ["r²SCAN relaxation in a fixed cell for the elastic constants, 9 runs (18 atoms, 96 k-points): from 7 s (3 steps) to 53 s (5 steps) on 16 vCPUs, summing to 2.7 min."]}}